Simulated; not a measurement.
{"formula": "Ba3ZnB5O10(PO4)", "space_group": "Pmn2_1", "property": "effective masses", "method": {"name": "r²SCAN without spin–orbit coupling or phonons, as the bare bands' conductivity masses, averaged over each edge's carriers at 300 K", "program": "The DFT code and BoltzTraP2 26.3.1", "known_error": "We have no test on bands as narrow as its holes', whose masses depend strongly on the functional, and whose real carriers often hop as small polarons, while in our tests the electrons' masses of 12 semiconductors were 8% off HSE06's."}, "notes": ["A carrier's mass is the harmonic mean over directions.", "The distance to the next band is the least at one k-point, among the states within 0.1 eV of the edge.", "A density-of-states mass gives the effective density of states at 300 K, and can lie under the conductivity mass where a band isn't parabolic.", "Coordinates of k are in the reciprocal axes of the conventional cell.", "The remaining notes are on the crystal's structure and ground state.", "The gap in r²SCAN is typically 20 to 30% too narrow, by our tests."], "caution": "Some of these results are doubtful; see the notes after them.", "values": {"electron_mass_mₑ": 0.6, "electron_masses_by_direction_mₑ": {"along c": 0.59, "along b": 0.59, "along a": 0.61}, "electron_density_of_states_mass_mₑ": 0.58, "effective_density_of_conduction_states_at_300_K_per_cm3": 1.1e+19, "conduction_bottom_at": "Γ", "distance_to_the_next_conduction_band_eV": 0.51, "hole_mass_mₑ": 22, "hole_masses_by_direction_mₑ": {"along b": 12, "along a": 34, "along c": 49}, "hole_density_of_states_mass_mₑ": 19, "effective_density_of_valence_states_at_300_K_per_cm3": 2.1e+21, "valence_top_at": "zone-boundary point k = (0.5, 0, 0.5)", "distance_to_the_next_valence_band_eV": 0.0}, "structure": {"cell": {"a": 10.372, "b": 7.083, "c": 8.222}, "sites": [["Ba", "2a", 0, 0.0286, 0], ["Ba", "4b", 0.2305, 0.4357, 0.2133], ["Zn", "2a", 0, 0.2406, 0.6081], ["B", "2a", 0, 0.5927, 0.4352], ["B", "4b", 0.1224, 0.8989, 0.4503], ["B", "4b", 0.2377, 0.0523, 0.7006], ["P", "2a", 0, 0.5663, 0.9362], ["O", "2a", 0, 0.3895, 0.0456], ["O", "2a", 0, 0.4025, 0.4178], ["O", "2a", 0, 0.5208, 0.7536], ["O", "2a", 0, 0.9708, 0.5102], ["O", "4b", 0.1157, 0.689, 0.4334], ["O", "4b", 0.1231, 0.6812, 0.9762], ["O", "4b", 0.1538, 0.1898, 0.7386], ["O", "4b", 0.1538, 0.9878, 0.2929], ["O", "4b", 0.2276, 0.9303, 0.5688]], "relaxed_in": "r²SCAN", "starting_structure": "a calculated one from the Materials Project"}, "ground_state": {"method": "r²SCAN", "program": "dft", "energy_above_hull_meV_per_atom": 0, "magnetic_order": "none"}, "notes_on_the_results": {"notes": ["The valence band comes within 0.02 eV of its top at Γ too.", "Two bands meet at the valence top.", "HSE06 puts a band edge in another valley, so the masses may differ from these."]}, "run_times": {"this_property": ["r²SCAN single point with band energies, 6 runs (48 atoms, 24 k-points): from 19 s (bands at 1 k-point) to 2.5 min (bands at 320 k-points) on 16 vCPUs (AMD EPYC), summing to 9.4 min.", "BoltzTraP2, band interpolation and Boltzmann transport (48 atoms, 10 bands, 239 irreducible k-points): 5 s on 4 vCPUs (AMD EPYC).", "Together these used 2.5 vCPU-hours."]}}